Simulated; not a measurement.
{"property": "binding of a point defect to a dislocation", "host": "InP", "host_structure": "zinc-blende", "dislocation": "perfect 60° dislocation", "burgers_vector": "1/2⟨110⟩, 4.18 Å long", "line": "⟨110⟩", "glide_plane": "{111}", "core": "In core", "form": "glide set, with a 5/7 ring and a single period (rings as seen along the line)", "defect": "Si in place of P", "series": ["Substitutes for P, and its vacancy, at the perfect 60° dislocation (In core) in InP, by defect", "Si in place of P at the dislocations of InP, by dislocation"], "definition": "The defect's energy in the perfect crystal less that at its best place found at the core, each over the same cell without it, so that a positive value means attraction. The defect is defined by the atoms added and removed, and may take any shape. The main value has the Fermi level at the middle of each method's own gap, and on each side the charge that HSE06 makes stable there, among those found. The cores' own bands keep their filling.", "cell": "A periodic cell of 576 atoms, 16.7 Å long along the line, has two straight dislocations of opposite sign. Each lies 20 Å from the nearest other, and the cell was strained to cancel its mean stress, except along the line. They were begun undissociated, and the cell is too small for widely split partials. The two cores are chemically unlike, and can carry opposite charges, which shifts each one's electrostatic potential. One dislocation takes the defect.", "method": "Plane-wave PAW DFT in our DFT code, at 0 K, with no vibrations or spin–orbit coupling. Every run has a cutoff of 330 eV (the middle of its fade, and below the program's default for many elements) and Gaussian smearing of 0.01 eV. r²SCAN relaxed the structures, at its own lattice. The values in HSE06 and a dielectric-dependent r²SCAN hybrid (10.3% exact exchange, which is 1/ε∞ in r²SCAN) are single points on those. Each supercell's energy follows our DFT code's search for lower electronic states, magnetic ones included. The reference is a perfect supercell of 576 atoms with the same length along the line. Forces are under 0.02 eV/Å, at the k-point (¼, ¼, ¼). Charged cells have Kumagai and Oba's correction, with r²SCAN's static permittivity (a mean of 12.7), and the two cells are aligned by the potential at the atoms farthest from the cores. A charge counts only where our own test finds its carriers bound to the defect, and not spread through the cell or along a core. A carrier that only a hybrid's own relaxation would trap is missed.", "search": "At the core the learned potential PET-MAD made 57 relaxations, from unlike sites and from random leaps. At each charge of the main search another learned potential relaxed 37 starts. DFT relaxed 25 structures: the lowest of those and some sites picked for their strain or bonding, and at other charges its own lowest and some with a bond opened. The perfect crystal was searched likewise, with 5 in DFT.", "known_errors": "This kind of calculation missed its small check against measurements. In Si, r²SCAN binds neutral O 44% and neutral B 90% more strongly than measured, and neutral Au 53% more weakly, though measurements average over sites. A weaker check of sites, mostly against images of nitride alloys, passed with 9 of 10: in eight cases in GaN, AlN and diamond (four from one experiment) r²SCAN puts the solute on the observed side of the core, as its size alone would, and in GaN it picks the dislocation that gathers more Al, but not the one that gathers more Mg. Binding energies in other hosts, and the charge levels, are unchecked. In 15 repeats, a cell with 1.8 times the atoms changed r²SCAN's binding by 0.025 eV (3%) on average, and by up to 0.08 eV (20%) for a charged dopant in GaAs. In 5, a longer line changed it by 0.016 eV (1%) on average. In 29 random cases, two searches from different seeds, one twice as wide and neither with exchanges of atoms, gave main values within 0.05 eV in 25. For a vacancy and an interstitial in SiC they differed by 0.6 and 0.7 eV (19 and 66%). In 6 cases the energy at some charge differed by over 0.1 eV, so the other charges and the levels are less sure. On 67 bindings in 14 semiconductors, r²SCAN in VASP differed by 0.024 eV (2%) on average, and at most by 0.18 eV (43%), for Cu in InP. That leaves out five in which VASP ended in another spin state, and those in which it gave no value. In 58 tests of r²SCAN, PBEsol and RPBE on small cells, these settings gave forces within 0.5% of those at 600 eV with the default cores.", "doubts": ["A charged defect's binding here includes the electrostatic potential of a charged line, which depends on the distance to the other core, and in a real crystal on its screening."], "charge": {"at_the_core": -1, "in_the_perfect_crystal": -1}, "binding_energy_eV": {"r²SCAN": 0.7, "HSE06": 0.73, "dielectric-dependent r²SCAN hybrid": 0.72}, "agreement": "All find attraction. They span 0.03 eV, or 4% of their mean size.", "by_charge": {"+3": {"r²SCAN at the core": "leaves holes in a band", "r²SCAN in the perfect crystal": "not calculated"}, "+1": {"r²SCAN at the core": "5 In at 2.55–2.99 Å, 0.0 μB", "r²SCAN in the perfect crystal": "leaves holes in a band"}, "0": {"r²SCAN at the core": "5 In at 2.54–2.98 Å, 1.0 μB, and metastable, as freeing carriers to a band gains 0.36 eV", "r²SCAN in the perfect crystal": "4 In at 2.54–2.57 Å, 1.0 μB"}, "−1": {"r²SCAN at the core": "4 In at 2.57–2.66 Å, 0.0 μB", "r²SCAN in the perfect crystal": "4 In at 2.53 Å, 0.0 μB", "binding_eV": {"r²SCAN": 0.7, "HSE06": 0.73}}}, "charge_levels": {"about": "Transitions between the charges that count, in eV above the perfect crystal's valence edge, so with no shallow, hydrogen-like ones. HSE06 has only the charges that r²SCAN makes stable in or near its gap, at the core or in the crystal. The core's are given only within the window in which the clean core stays neutral, as judged by the clean array's bands and by opening or forming a bond to trap two carriers, with like trials of one.", "r²SCAN": {"crystal's_gap": 1.03, "in_the_perfect_crystal": {"0/−1": 0.08}, "window": [0.22, 0.89], "at_the_core": "none found", "binding_eV_with_the_Fermi_level_at_the_window's_ends": [0.7, 0.7]}, "HSE06": {"crystal's_gap": 1.36, "in_the_perfect_crystal": {"0/−1": 0.14}, "window": [0.24, 1.2], "at_the_core": {"+1/−1": 0.34}, "binding_eV_with_the_Fermi_level_at_the_window's_ends": [0.93, 0.73]}}, "by_place": {"about": "r²SCAN's binding at each unlike place that it relaxed, with the charge −1 there and in the perfect crystal.", "columns": ["x from the core's middle (Å)", "y", "the clean site's volume (% over the crystal's)", "nearest atoms", "binding (eV)"], "rows": [[0.1, -3.3, 14.2, "4 In at 2.57–2.66 Å", 0.7], [3.9, -3.6, 2.5, "4 In at 2.55–2.62 Å", 0.37], [-2.1, -0.2, 0.7, "4 In at 2.48–2.59 Å", 0.29], [3.4, -0.1, 0.2, "4 In at 2.51–2.64 Å", 0.28], [-10.0, 10.1, -0.1, "4 In at 2.53–2.54 Å", 0.04, "between the dislocations"], [-0.3, 3.3, -4.7, "4 In at 2.52–2.61 Å", -0.05], [3.2, -0.1, 0.2, "4 In at 2.53–2.76 Å", -0.42], [2.1, -0.2, 0.2, "4 In at 2.49–2.56 Å", -0.47]]}, "structures_in_r²SCAN": {"about": "Of the main states. Atoms are given in Å from the guest, with z along the line, and at the core y normal to {111}. The crystal's nearest neighbours are 2.56 Å apart. A Löwdin charge depends on its basis, and suits only a comparison of the two places.", "clean_core": {"period_ang": 4.18, "in_8.35_ang_of_line": {"rings_of_3_4_5_or_7_atoms": {"5": 2, "7": 6}, "atoms_without_their_four_usual_neighbours": {"In bonded to 1 In and 2 P": 2, "In bonded to 1 In and 3 P": 2}}, "shortest_and_longest_bonds_ang": {"In–P": [2.48, 2.73], "In–In": [2.75, 2.75]}, "least_and_greatest_bond_angle_deg": [92, 144]}, "at_the_core": {"ang_from_the_core's_middle": 3.3, "side": "away from the extra half-plane (stretched)", "clean_site's_Voronoi_volume_percent_over_the_crystal's": 14.2, "clean_site's_neighbours": {"In": 4}, "electron's_potential_energy_at_the_clean_site_over_the_far_atoms'_eV": -0.45, "nearest_atoms": "4 In at 2.57–2.66 Å", "ang_off_its_site": 0.04, "host_atoms_that_moved_over_0.3_bonds": 0, "Lowdin_charge_e": -0.26, "moment_added_to_the_cell_muB": 0.0, "charge_correction_eV": 0.05, "atoms": ["Si 0.00 0.00 0.00", "In -1.48 0.63 2.00", "In -0.06 -2.64 0.09", "In -1.45 0.65 -2.12", "In 2.57 0.65 0.32", "P -0.03 -0.03 -4.19", "P -0.02 -0.04 4.20", "P 3.82 -0.27 -1.76", "P -2.31 3.13 1.64", "P 1.14 -3.65 -1.96", "P 1.14 -3.64 2.21", "P -3.93 -0.26 1.99", "P -2.49 -3.67 0.04", "P -3.91 -0.26 -2.22", "P 3.81 -0.27 2.40"]}, "in_the_perfect_crystal": {"nearest_atoms": "4 In at 2.53 Å", "ang_off_its_site": 0.0, "host_atoms_that_moved_over_0.3_bonds": 0, "Lowdin_charge_e": -0.29, "moment_added_to_the_cell_muB": 0.0, "charge_correction_eV": 0.05, "atoms": ["Si 0.00 0.00 0.00", "In -1.20 0.84 2.07", "In -1.19 0.85 -2.07", "In 2.39 0.84 0.00", "In 0.00 -2.53 0.00", "P -0.01 0.01 4.19", "P -0.01 0.01 -4.19", "P 2.44 3.42 0.00", "P -3.63 0.01 -2.11", "P -2.41 -3.44 0.00", "P 1.21 -3.44 2.09", "P -1.22 3.42 2.11", "P -3.63 0.01 2.11", "P -1.22 3.42 -2.11", "P 3.64 0.01 -2.09", "P 1.21 -3.44 -2.09", "P 3.64 0.01 2.09"]}}, "run_times": ["r²SCAN relaxation of the host alone in the dipole's cell, with a search for lower electronic states, in our DFT code (576 atoms): 53 s on one H200.", "a search of a defect's sites and shapes, with the learned potential PET-MAD, 2 runs (576 atoms): 136 to 344 s each on 16 vCPUs (AMD EPYC, Intel Xeon).", "r²SCAN relaxation of the defect in the dipole's cell, with a search for lower electronic states, in our DFT code, 25 runs (576 atoms): 50 to 827 s each on one H100.", "relaxations with a learned potential, and not DFT, 7 runs (576 atoms): 3 to 9 s each on one shared H100.", "r²SCAN relaxation of the host after the guest has left, in the dipole's cell, with a search for lower electronic states, in our DFT code, 5 runs (576 atoms): 52 to 73 s each on one H100.", "HSE06 single point of the defect in the dipole's cell, with a search for lower electronic states, in our DFT code, 2 runs (576 atoms): 121 to 124 s each on one H100.", "HSE06 single point of the host alone in the dipole's cell, with a search for lower electronic states, in our DFT code (576 atoms): 116 s on one H100.", "r²SCAN relaxation of carriers that the clean core traps, in the dipole's cell, with a search for lower electronic states, in our DFT code, 6 runs (576 atoms): 145 to 476 s each on one H100.", "HSE06 single point of carriers that the clean core traps, in the dipole's cell, with a search for lower electronic states, in our DFT code, 3 runs (576 atoms): 125 to 128 s each on one H100.", "dielectric-dependent r²SCAN hybrid single point of the defect in the dipole's cell, with a search for lower electronic states, in our DFT code (576 atoms): 152 s on one H100.", "dielectric-dependent r²SCAN hybrid single point of the host alone in the dipole's cell, with a search for lower electronic states, in our DFT code (576 atoms): 153 s on one H100.", "r²SCAN relaxation of the host alone in the perfect supercell, with a search for lower electronic states, in our DFT code (576 atoms): 46 s on one H100.", "r²SCAN relaxation of the defect in the perfect supercell, with a search for lower electronic states, in our DFT code, 5 runs (576 atoms): 54 to 109 s each on one H100.", "HSE06 single point of the defect in the perfect supercell, with a search for lower electronic states, in our DFT code, 2 runs (576 atoms): 117 to 177 s each on one H100.", "HSE06 single point of the host alone in the perfect supercell, with a search for lower electronic states, in our DFT code (576 atoms): 111 s on one H200.", "dielectric-dependent r²SCAN hybrid single point of the defect in the perfect supercell, with a search for lower electronic states, in our DFT code (576 atoms): 161 s on one H100.", "dielectric-dependent r²SCAN hybrid single point of the host alone in the perfect supercell, with a search for lower electronic states, in our DFT code (576 atoms): 148 s on one H200."]}